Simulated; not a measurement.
{"formula": "Fr2AgBiF6", "space_group": "Fm-3m", "property": "refractive index and optical absorption", "method": {"name": "r²SCAN with spin–orbit coupling, by independent particles, with the shift that would give HSE06's gap without the coupling, and without excitons, local fields or phonons", "program": "dft", "known_error": "In our tests it missed 15 measured gaps of compounds of Tl, Pb or Bi by 0.4 eV on average, mostly too low, and eight refractive indices were 4% too high."}, "notes": ["Each transition is smeared by 0.1 eV, which limits how well an onset is placed.", "The remaining notes are on the crystal's structure and ground state.", "Nearly all the compounds of Fr from which the hull is built are copies of like elements' compounds, so a missing competing phase is likelier than usual.", "r²SCAN puts Cu's and Ag's filled d levels too high, so such a compound's gap is typically 1 to 2 eV too narrow, and can close.", "With spin–orbit coupling a gap in r²SCAN is usually too narrow, so it needn't be nearer the real one than the gap without."], "values": {"refractive_index_at_long_wavelengths": 1.71, "electronic_permittivity": 2.93, "refractive_index_at_589_nm": 1.75, "abbe_number": 28, "onset_of_direct_absorption_at_1_per_μm_eV": 4.53, "onset_above_band_gap_eV": 0.57, "onset_of_direct_absorption_at_10_per_μm_eV": 4.53, "direct_absorption_at_589_nm_per_μm": 0, "efficiency_of_an_ideal_solar_cell_0.5_μm_thick_by_direct_absorption_percent": 0.0}, "structure": {"cell": {"a": 9.422}, "sites": [["Fr", "8c", 0.25, 0.25, 0.25], ["Ag", "4a", 0, 0, 0], ["Bi", "4b", 0.5, 0.5, 0.5], ["F", "24e", 0.2597, 0, 0]], "relaxed_in": "r²SCAN", "starting_structure": "a guess, made by putting other elements into another crystal's structure, with its cell estimated from like compounds, by learned potentials and a fit to DFT's volumes"}, "ground_state": {"method": "r²SCAN", "program": "dft", "energy_above_hull_meV_per_atom": 0, "magnetic_order": "none"}, "notes_on_the_results": {"notes": ["Every transition is moved up by 1.21 eV, which without the coupling would make the least direct gap 5.22 eV, as in HSE06. The coupling narrows r²SCAN's least direct gap by 0.70 eV, to 3.32 eV, which the shift makes 4.53 eV. It narrows r²SCAN's band gap by 0.42 eV, and the same change turns the 4.38 eV in HSE06 into 3.96 eV.", "Up to 12 eV, the mean ε₂, smoothed by 0.1 eV, has 6 peaks, of which the lowest in energy and the most prominent are 3.0 at 4.7 eV, 2.2 at 5.9 eV, 2.2 at 8.6 eV and 1.9 at 9.8 eV.", "Without the coupling, by the same functional and shift, absorption would reach 1 per μm at 5.22 eV, which is 0.84 eV above its band gap of 4.38 eV; the index at 589 nm would be 1.71; the Abbe number would be 37.2; a film's efficiency would be 0.0%.", "HSE06's own gap with the coupling is 3.85 eV, where this spectrum takes 3.96."]}, "run_times": {"this_property": ["r²SCAN single point (10 atoms, 4×4×4 k-mesh): 8 s on 4 vCPUs (Intel Xeon).", "HSE06 single point with band energies (10 atoms, 3×3×3 k-mesh, bands at 4 k-points): 13 s on 16 vCPUs (Intel Xeon).", "r²SCAN+SOC single point with band energies (10 atoms, 4×4×4 k-mesh, with a search for the band edges over many further k-points): 74 s on 16 vCPUs (Intel Xeon).", "r²SCAN+SOC single point with independent-particle optics (10 atoms, 5×5×5 k-mesh, 30×30×30 k-mesh for the optics, 82 empty bands): 42 min on 32 vCPUs (Intel Xeon).", "r²SCAN single point with independent-particle optics (10 atoms, 5×5×5 k-mesh, 30×30×30 k-mesh for the optics, 41 empty bands): 4.0 min on 16 vCPUs (Intel Xeon).", "r²SCAN single point with independent-particle optics (10 atoms, 5×5×5 k-mesh, 41 empty bands, k·p interpolation between the k-points): 84 s on 4 vCPUs (Intel Xeon).", "Together these used 24 vCPU-hours."]}}